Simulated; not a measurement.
{"formula": "Ta5Nb6Sb", "space_group": "Immm", "property": "orbital make-up of the electronic states", "method": {"name": "r²SCAN, with Löwdin's projections of the states", "program": "our DFT code", "known_error": "In our tests on 61 crystals, our DFT code and VASP agreed within 0.05 eV on a centre and 1 point on a share nine times in ten, but another choice of orbitals often changes a share by 10 to 60% of itself, and typically moves a centre by 0.1 eV, or by 0.3 for an early metal's d and 0.7 for a metal's p."}, "notes": ["Our DFT code projects the states on free atoms' orbitals, made orthogonal by Löwdin's method, and our own script averages over energy, so counts and shares are approximate.", "A shell's centre is the mean energy of the middle 80% of its filled states, over all its element's atoms, and its marks are the means around their 10% and 90% points. Its count includes its share of the bonds, so a formally empty shell has one too.", "Energies are from the Fermi level, and states are counted down to −17 eV. A shell may have gaps between its marks, so its centre is a mean and needn't be a level. Weight in a distant band can pull a mark far out, and the centre too.", "Densities of states are of both spins, and are converged to about 5%, except beside narrow peaks and in dips. Those at the Fermi level are averaged over about 0.1 eV, so beside a steep edge they take in its tail.", "The rest of the states lies in shells that aren't named, such as most elements' outer s, or in no orbital, as between the atoms. Most metals' empty p shells aren't projected on, so their neighbours' counts and shares take in part of that weight.", "These states are calculated without spin–orbit coupling, which would split Sb 5p and Ta 5d."], "structure": {"cell": {"a": 4.671, "b": 6.665, "c": 14.062}, "sites": [["Ta", "2a", 0, 0, 0], ["Ta", "4i", 0, 0, 0.3376], ["Ta", "4j", 0.5, 0, 0.1686], ["Nb", "4h", 0, 0.2647, 0.5], ["Nb", "8l", 0, 0.2445, 0.1696], ["Sb", "2d", 0.5, 0, 0.5]], "relaxed_in": "r²SCAN", "starting_structure": "a calculated one from the Alexandria database"}, "values": {"filled_shells": {"Ta 5d": {"electrons_per_atom": 4.0, "centre_eV": -1.69, "lower_mark_eV": -3.6, "upper_mark_eV": -0.4}, "Nb 4d": {"electrons_per_atom": 4.3, "centre_eV": -1.84, "lower_mark_eV": -4.0, "upper_mark_eV": -0.4}, "Sb 5s": {"electrons_per_atom": 1.4, "centre_eV": -10.76, "lower_mark_eV": -11.0, "upper_mark_eV": -6.5}, "Sb 5p": {"electrons_per_atom": 3.4, "centre_eV": -4.35, "lower_mark_eV": -5.8, "upper_mark_eV": -1.5}}, "states_at_the_fermi_level_per_eV_per_atom": 1.15, "mean_states_per_eV_per_atom_in_ranges_from_the_fermi_level": {"−1.5 to 0 eV": 1.37, "−0.3 to 0 eV": 1.19, "0 to 0.3 eV": 1.03, "0 to 1.5 eV": 0.63}, "shares_at_the_fermi_level_percent": {"Nb 4d": 50, "Ta 5d": 35, "Sb 5p": 1, "the rest": 14}, "states_at_the_fermi_level_per_eV_per_atom_of_its_element": {"Ta 5d": 0.96, "Nb 4d": 1.14, "Sb 5s": 0.06, "Sb 5p": 0.18}}, "ground_state": {"method": "r²SCAN", "program": "our DFT code", "energy_above_hull_meV_per_atom": 86, "magnetic_order": "none"}, "notes_on_the_results": {"notes": ["Within 1.5 eV of the Fermi level the density of states, per eV and atom and averaged over about 0.1 eV, is highest (1.78) at −1.40 eV. It stays above half of that from −1.78 to +0.28 eV, which reaches beyond those 1.5 eV. Within 1.5 eV of the Fermi level it is lowest (0.41) at +0.65 eV."]}, "run_times": {"this_property": ["Our DFT code, r²SCAN single point with density of states (12 atoms, 8×8×8 k-mesh, 15×15×15 k-mesh for the density of states): 57 s on 16 vCPUs (AMD EPYC)."]}}